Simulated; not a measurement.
{"formula": "ZnSiAsP", "space_group": "Cc", "property": "point defect", "of": {"defect": "Al on Si's site"}, "method": {"name": "r²SCAN supercell at one k-point, searched from several starting structures in PBEsol, corrected for its size, and set against HSE06's band edges", "program": "VASP 6.6.1, with our DFT code for the band edges and the permittivity, and pydefect 0.10.1 for the correction", "known_error": "Twenty-four acceptors' levels were 0.26 eV from measured ones on average, and mostly too deep; formation energies were 0.5 eV off for Schottky and Frenkel pairs, nearly all in halides, and a like calculation of neutral oxygen vacancies was 0.8 eV off."}, "notes": ["Charges from +1 to −1 were calculated, in a supercell of 48 atoms whose images lie 10.2 Å apart. There, at one mean-value k-point, away from Γ, VASP relaxed eight defect structures with PBEsol, and then, with r²SCAN, the best at each charge that the defect held. A relaxation stops, often at its first step in the second functional, once it is predicted to gain under 4 meV more in the first or 8 meV in the second, and that gain is counted. One that runs out of steps may have up to 50 meV left. The size correction (after Kumagai and Oba) uses a static permittivity of 11.8 to 12.0 by axis.", "Only the nearest neighbours are listed, so longer bonds may be left out.", "The remaining notes are on the crystal's structure and ground state.", "The gap in r²SCAN is typically 20 to 30% too narrow, by our tests."], "structure": {"cell": {"a": 7.771, "b": 7.766, "c": 6.576, "beta": 125.75}, "sites": [["Zn", "4a", 0, 0.1338, 0], ["Si", "4a", 0.0137, 0.3803, 0.4998], ["As", "4a", 0.1403, 0.1307, 0.7499], ["P", "4a", 0.1256, 0.3842, 0.2502]], "relaxed_in": "r²SCAN", "starting_structure": "a calculated one from the Open Quantum Materials Database"}, "values": {"host_band_gap_eV": 1.81, "stable_charges": [0, -1], "transition_levels": [{"charges": "0/-1", "above_valence_band_eV": 0.03, "below_conduction_band_eV": 1.78, "kind": "shallow acceptor"}], "formation_energy_with_fermi_level_at_valence_band_top_eV": {"0": 0.84, "-1": 0.87}, "formation_energy_with_fermi_level_in_mid_gap_eV": -0.03, "growth_for_these_energies": {"favours_the_defect": "most", "chemical_potentials_from_elements_at_0_K_eV": {"Al": -1.02, "Si": -0.45}, "in_equilibrium_with": ["solid ZnSiAs₂ from the Materials Project", "solid AlAs from the Materials Project", "solid Zn₃As₂ from the Materials Project", "solid ZnAs₂ from the Materials Project"]}}, "ground_state": {"method": "r²SCAN", "program": "our DFT code", "energy_above_hull_meV_per_atom": 4, "magnetic_order": "none"}, "notes_on_the_results": {"notes": ["Aligned by the mean electrostatic potential, HSE06's valence-band top lies 0.27 eV below r²SCAN's, and its conduction-band bottom 0.11 eV above r²SCAN's, whose gap is 1.43 eV with the supercell's settings. Unless it is said below, a deep level stays put while those edges move, so its depth changes by that edge's shift.", "The level (0/−1) is shallow: no deeper state of its hole was found by a search that began in PBEsol, and a hydrogen-like model with a calculated band mass of 0.33 free-electron masses binds it by roughly 0.032 eV.", "At a charge of −1, it has 2 P at 2.34 Å and 2 As at 2.41 Å, where Si had 2 P at 2.26 Å and 2 As at 2.36 Å.", "These energies put the crystal 4 meV per atom above its competing phases of other formulas, which is within the functional's error, so it is taken as level with them, which narrows the chemical potentials' range or fixes them.", "With the Fermi level less than 0.94 eV below the conduction-band bottom its energy is below zero, so it would form until it had pushed the Fermi level back."]}, "run_times": {"this_property": ["Our DFT code, r²SCAN single point (8 atoms, 60 k-points): 10 s on 4 vCPUs (AMD EPYC).", "Our DFT code, HSE06 single point with band energies (8 atoms, 100 k-points, bands at 3 k-points): 83 s on 16 vCPUs (AMD EPYC).", "Our DFT code, r²SCAN single point with band energies (8 atoms, 128 k-points, bands at 4 k-points): 17 s on 4 vCPUs (AMD EPYC).", "Our DFT code, r²SCAN DFPT Γ-point phonons, permittivity and Born charges with their ground state (8 atoms, 128 k-points, 432-point k-mesh for the density and further k-points of its own for the field's response): 75 s on 16 vCPUs (AMD EPYC).", "pydefect, finite-size charge corrections, 7 runs: 2 to 3 s each on 4 vCPUs (AMD EPYC), summing to 15 s.", "Its runs, timed or not, include those on the perfect crystal, and any on an element, but not those behind its hull of competing phases."]}}